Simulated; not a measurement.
{"formula": "C16H16N2O3", "space_group": "P-1", "property": "band gap", "method": {"name": "HSE06, without phonons or spin–orbit coupling, but for the values that name the coupling", "program": "dft", "known_error": ""}, "notes": ["Coordinates of k are in the reciprocal axes of the conventional cell."], "structure": {"cell": {"a": 7.828, "b": 8.142, "c": 10.662, "alpha": 77.32, "beta": 73.07, "gamma": 78.93}, "sites": [["C", "2i", 0.0289, 0.1647, 0.0712], ["C", "2i", 0.0866, 0.5266, 0.2187], ["C", "2i", 0.0878, 0.2596, 0.5509], ["C", "2i", 0.095, 0.3868, 0.748], ["C", "2i", 0.1288, 0.3813, 0.1544], ["C", "2i", 0.1426, 0.2496, 0.6666], ["C", "2i", 0.1464, 0.1309, 0.4763], ["C", "2i", 0.1904, 0.0491, 0.106], ["C", "2i", 0.2321, 0.5864, 0.2399], ["C", "2i", 0.2584, 0.1058, 0.7039], ["C", "2i", 0.2557, 0.9844, 0.5187], ["C", "2i", 0.3116, 0.9721, 0.6338], ["C", "2i", 0.3484, 0.1486, 0.0651], ["C", "2i", 0.3902, 0.7023, 0.4974], ["C", "2i", 0.4055, 0.5101, 0.2057], ["C", "2i", 0.4495, 0.3625, 0.1455], ["H", "2i", -0.0003, 0.3698, 0.5173], ["H", "2i", 0.0491, 0.1957, 0.9633], ["H", "2i", 0.0948, 0.8923, 0.8865], ["H", "2i", 0.1221, 0.6087, 0.8567], ["H", "2i", 0.1038, 0.1395, 0.3868], ["H", "2i", 0.1598, 0.0003, 0.2132], ["H", "2i", 0.2039, 0.7011, 0.2823], ["H", "2i", 0.2263, 0.9398, 0.0549], ["H", "2i", 0.3065, 0.0978, 0.791], ["H", "2i", 0.3083, 0.6502, 0.595], ["H", "2i", 0.3948, 0.8603, 0.6701], ["H", "2i", 0.3909, 0.1873, 0.9568], ["H", "2i", 0.4079, 0.618, 0.4271], ["H", "2i", 0.4644, 0.0761, 0.0976], ["H", "2i", 0.5168, 0.5595, 0.2185], ["H", "2i", 0.522, 0.7166, 0.506], ["O", "2i", 0.2177, 0.4182, 0.7891], ["O", "2i", 0.3007, 0.8608, 0.4438], ["O", "2i", 0.3972, 0.7147, 0.8898], ["N", "2i", -0.0022, 0.6803, 0.8752], ["N", "2i", 0.3027, 0.3022, 0.1253]], "relaxed_in": "r²SCAN+rVV10", "starting_structure": "a measured one from the Crystallography Open Database"}, "values": {"band_gap_eV": 3.38, "gap_type": "indirect, but nearly direct", "valence_top_at": "zone-boundary point k = (0.5, 0.5, 0.5)", "conduction_bottom_at": "zone-boundary point k = (0.5, 0, 0.5)", "least_direct_gap_eV": 3.39, "least_direct_gap_at": "zone-boundary point k = (0.5, 0.5, 0.5)", "band_gap_with_spin_orbit_eV": 3.38}, "ground_state": {"method": "r²SCAN+rVV10", "program": "dft", "energy_above_hull_meV_per_atom": 184, "band_gap_eV": 2.68, "magnetic_order": "none"}, "notes_on_the_results": {"notes": ["Spin–orbit coupling doesn't change the gap in r²SCAN on this structure, and so is taken not to change HSE06's.", "The remaining notes are on the crystal's structure and ground state.", "Its volume ends 7% smaller than in the measured structure from which it began. The calculation leaves out thermal and zero-point expansion."]}, "run_times": {"this_property": ["HSE06 single point with band energies (74 atoms, 18 k-points, bands at 7 k-points): 84 s on 32 vCPUs (Intel Xeon).", "r²SCAN single point, 2 runs (74 atoms): 11 s (18 k-points) and 54 s (75 k-points) on 16 vCPUs (Intel Xeon).", "r²SCAN single point with band energies, 2 runs (74 atoms, 18 k-points): 33 s (bands at 78 k-points) and 46 s (bands at 60 k-points) on 16 vCPUs (Intel Xeon).", "r²SCAN+SOC single point with band energies (74 atoms, 18 k-points, with a search for the band edges over many further k-points): 57 s on 16 vCPUs (Intel Xeon).", "Together these used 98 vCPU-minutes.", "Of these, the runs added for a study of the band edges with spin–orbit coupling (methods run: r²SCAN, r²SCAN+SOC) used 54 vCPU-minutes.", "A calculation may also rest on runs that weren't added for it."]}}